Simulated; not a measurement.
{"material": "amorphous Ca₃₆B₃₅Al₂₉ oxide", "nominal_atomic_percent": {"Al": 12.5, "B": 15.09, "Ca": 15.52, "O": 56.9}, "how_its_cells_were_made": "The learned potential PET-MAD-S 1.6 cooled 6 melts of about 102 atoms (starting temperature 3400 to 4100 K) at 93 to 110 K/ps, with its pressure corrected to DFT's, to 45% of their starting temperature, and then to 300 K in a few ps. VASP, in r²SCAN+rVV10 without spin, then relaxed each glass's atoms and volume at 0 K. Springs kept the hot anions from pairing. So fast a quench leaves more disorder than a real glass has, and the composition may really crystallise or unmix.", "cell": "Number 1 of 6. One cell's values scatter about the glass's.", "atoms_in_the_cell": {"Al": 13, "B": 15, "Ca": 16, "O": 58}, "structure": {"method": "A learned potential's quench, last relaxed in r²SCAN+rVV10 by our DFT code.", "cubic_cell_side_angstrom": 10.806, "positions_angstrom": {"Al": [[1.38, 9.65, 2.26], [2.54, 10.23, 6.27], [0.83, 0.64, 0.05], [1.67, 3.34, 1.5], [4.63, 2.61, 2.16], [8.09, 5.05, 8.07], [6.74, 7.13, 9.85], [7.95, 3.83, 3.94], [9.16, 7.61, 8.11], [7.85, 6.53, 5.62], [10.72, 3.69, 8.12], [1.66, 8.59, 7.99], [6.2, 4.04, 10.15]], "B": [[7.07, 8.52, 3.73], [2.56, 4.94, 3.46], [0.72, 7.06, 9.59], [0.51, 4.72, 10.77], [5.35, 2.86, 4.96], [10.3, 1.89, 6.18], [6.46, 0.8, 0.92], [1.96, 0.5, 8.52], [2.24, 5.32, 7.68], [6.86, 4.33, 1.56], [2.79, 6.3, 5.68], [7.06, 9.34, 8.32], [3.13, 10.58, 4.1], [0.27, 7.49, 2.69], [5.96, 8.14, 1.38]], "Ca": [[3.81, 0.03, 0.6], [10.14, 9.18, 4.89], [0.13, 1.62, 3.56], [9.36, 2.52, 0.68], [2.8, 3.25, 9.51], [9.2, 5.98, 1.54], [9.16, 9.7, 1.16], [2.54, 2.74, 5.55], [3.83, 7.81, 3.29], [5.98, 1.53, 8.32], [7.56, 0.86, 3.56], [10.73, 5.31, 5.4], [5.13, 8.56, 6.6], [9.79, 0.03, 8.22], [5.19, 4.7, 7.59], [3.51, 6.32, 10.8]], "O": [[3.23, 2.41, 1.21], [5.62, 3.8, 1.25], [0.13, 6.04, 10.23], [1.93, 6.41, 6.82], [6.71, 2.79, 4.69], [4.91, 3.15, 9.36], [0.11, 3.63, 9.82], [8.9, 2.63, 3.11], [6.67, 10.34, 7.5], [0.18, 2.85, 5.46], [2.33, 5.25, 4.86], [2.22, 0.61, 4.7], [4.45, 2.85, 3.91], [6.06, 8.47, 2.74], [4.86, 2.9, 6.24], [8.26, 6.49, 9.17], [9.12, 7.52, 6.37], [9.71, 4.92, 7.49], [6.81, 7.7, 4.8], [8.41, 9.13, 8.65], [2.15, 1.17, 9.71], [8.56, 5.12, 4.9], [1.11, 9.16, 6.28], [7.69, 4.28, 0.47], [2.5, 0.94, 7.34], [9.98, 0.48, 10.4], [0.01, 7.78, 8.6], [5.68, 5.74, 9.93], [7.26, 3.67, 8.7], [7.77, 0.71, 1.28], [10.71, 10.3, 2.9], [6.18, 8.35, 8.72], [9.8, 0.73, 5.64], [10.2, 2.11, 7.56], [2.0, 7.51, 9.55], [7.11, 7.81, 0.67], [3.92, 9.89, 5.01], [5.92, 0.6, 10.5], [0.69, 1.87, 1.33], [10.42, 7.86, 1.54], [3.29, 5.68, 2.65], [1.97, 4.6, 0.22], [3.28, 5.36, 8.49], [8.07, 9.4, 3.62], [1.86, 3.77, 3.21], [3.9, 6.96, 5.49], [5.58, 1.1, 2.02], [10.45, 6.76, 3.64], [1.55, 8.02, 2.92], [4.7, 8.11, 0.9], [1.55, 4.12, 7.49], [3.06, 10.2, 2.79], [10.72, 4.41, 1.24], [6.95, 5.85, 6.95], [7.22, 4.9, 2.71], [1.12, 10.24, 8.63], [3.29, 9.18, 7.56], [1.66, 10.03, 0.62]]}}, "density": {"method": "The volume that VASP's r²SCAN+rVV10 gave after the learned potential's quench.", "known_error": "It was 4% from the measured density (root mean square) in 45 oxide glasses and dense films.", "g_per_cm3": 2.74}, "thermal_conductivity": {"method": "Calculated by the harmonic theory of Allen and Feldman, in r²SCAN+rVV10 without spin, by our plane-wave PAW DFT code. That relaxed the cell's atoms again at its volume, to 0.003 eV/Å, and found its force constants by perturbation theory, at 500 eV and Γ. They were interpolated to 4×4×4 wavevectors, with the long-ranged forces of the Born charges. A mode's diffusivity sums its couplings to the others by the heat flux, and we gave that sum's delta function a Gaussian's standard deviation of 1.3 meV, which is four spacings of the lower half of the modes. The modes have Bose–Einstein statistics, and the structure is frozen at every temperature. Anharmonicity, the long free paths of sound waves, any electrons' heat and a film's interfaces are left out.", "known_error": "It usually reads low, and it failed its check on films. For about 55 bulk oxide glasses at room temperature, it gave a median 0.8 of the measured value, and 0.65 to 1.1 for eight in ten. About a quarter of those were measured as diffusivities, which we multiplied by our own heat capacities. For 19 oxide and nitride films the median was 0.8 too, but that range was 0.5 to 1.6, and it predicted the changes between one laboratory's films no better than assuming none. In–Zn and In–Ga–Zn oxides read 0.45 to 0.75, and no oxide of Hf or Zr could be checked. Other temperatures are nearly unchecked, and the cold values can be much lower still, as Si₃N₄'s was at 100 K.", "at_300_k_w_per_m_k": 0.827, "along_x_y_and_z_at_300_k_w_per_m_k": [0.738, 0.825, 0.917], "by_temperature_w_per_m_k": {"100 K": 0.464, "150 K": 0.62, "200 K": 0.717, "250 K": 0.782, "300 K": 0.827, "400 K": 0.884, "500 K": 0.918, "600 K": 0.94}}, "dielectric_response": {"method": "Perturbation theory in r²SCAN+rVV10 by our DFT code, on a shifted 2×2×2 mesh, with the ions' part from the harmonic modes at Γ. One soft mode can dominate that part in a cell.", "known_error": "These weren't themselves checked against measurements. In 356 oxide cells both constants were a median 2% above those of a method in VASP, whose static constant erred by about 25% against measured oxides. That one was 1.6 to 1.8 times too high for five of nine films with much La or Zr, and only 0.4 to 0.6 of the four highest measured constants, those of Nb₂O₅, SrTa₂O₆, LaLuO₃ and a bismuth borate.", "electronic_dielectric_constant": 2.7, "static_dielectric_constant": 10.9, "mean_born_charges_e": {"Al": 2.62, "B": 2.01, "Ca": 2.36, "O": -1.76}}, "run_times": ["r²SCAN+rVV10 relaxation, perturbation theory with a field and Allen–Feldman sums in our DFT code (102 atoms): 414 s on 16 vCPUs (AMD EPYC)."]}